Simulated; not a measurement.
{"formula": "Sr2Pt4AgAs3", "space_group": "P-4m2", "property": "relaxed structure and formation energy", "method": {"name": "r²SCAN", "program": "our DFT code", "known_error": "On compounds other than oxides and halides in our tests, it missed measured formation enthalpies by 0.06 eV per atom and volumes by 1.6% on average. Its competing phases and elements may have used any of our builds. Put on one zero, their energies agreed within 0.13 meV per atom in nine of ten, but about one magnetic run in fifty ended in another state."}, "notes": ["A learned potential took the relaxation's first steps, and DFT finished it. No distortion of lower symmetry was looked for, except any that an order of spins or orbitals brings, so the crystal may be unstable against one.", "The values with spin–orbit coupling rest on a further run, with no atom moved. All the others leave it out. In our tests on six compounds, our DFT code and VASP differed by 0.01 eV per atom on average in the coupling's effect on the formation energy.", "The hull is built from a list of measured and predicted phases of these elements, in the same method. Most of those were relaxed by a learned potential and then loosely by DFT, which in a few left the potential's cell as it was.", "In our tests the cohesive energies of 22 transition metals missed by 0.4 eV per atom on average, and a compound carries its elements' errors in proportion.", "The states at the Fermi level are averaged over about 0.1 eV.", "A label such as Pt1 counts that element's sites, in the structure's order.", "The formation energy is relative to fcc Sr (ferromagnetic in r²SCAN, unlike the real metal; the moments lower that metal by about 8 meV per Sr atom), fcc Pt, fcc Ag and black As (not its usual form).", "Our list of phases has no other structure of this formula, so none was compared."], "values": {"formation_energy_eV_per_atom": -0.738, "energy_above_hull_meV_per_atom": 98, "cohesive_energy_eV_per_atom": 4.52, "band_gap_eV": 0.0, "states_at_fermi_level_per_eV_per_atom": 0.41, "unenhanced_sommerfeld_coefficient_mJ_per_K2_per_mol_of_atoms": 0.97, "density_g_per_cm3": 10.58, "volume_Å3_per_atom": 20.22, "magnetic_order": "none", "formation_energy_with_spin_orbit_eV_per_atom": -0.712, "band_gap_with_spin_orbit_eV": 0.0, "states_at_fermi_level_with_spin_orbit_per_eV_per_atom": 0.41, "dimensions_of_bonding": 3, "is_polar": false, "nearest_neighbours_Å": {"Pt–As": 2.42, "Pt–Ag": 2.63, "Sr–Pt": 3.35}, "neighbours": {"Sr": "8 Pt (4 at 3.35 and 4 at 3.39 Å), 2 Ag at 3.36 Å and 6 As (2 at 3.36 and 4 at 3.42 Å) [1 more As at 3.80 Å]", "Pt1 and Pt2": "4 As at 2.56 Å, 4 Pt at 3.16 Å and 4 Sr at 3.39 Å [PtAs₄ tetrahedron, angles 104 to 122°]", "Pt3": "3 As (1 at 2.42 and 2 at 2.63 Å), 2 Ag at 2.63 Å and 4 Sr at 3.35 Å", "Ag": "4 Pt at 2.63 Å, 4 As at 3.16 Å and 4 Sr at 3.36 Å", "As1": "4 Pt at 2.63 Å, 4 Ag at 3.16 Å and 4 Sr at 3.36 Å", "As2": "5 Pt (1 at 2.42 and 4 at 2.56 Å) and 4 Sr at 3.42 Å"}, "lowest_mixture_of_other_formulas": [{"formula": "SrPtAs", "space_group": "I4_1md", "share_of_atoms": 0.4, "formation_energy_eV_per_atom": -1.164, "structure_is_from": "Alexandria"}, {"formula": "SrPt4As6", "space_group": "C2/c", "share_of_atoms": 0.267, "formation_energy_eV_per_atom": -0.769, "structure_is_from": "the Materials Project"}, {"formula": "Sr2Pt8As", "space_group": "Amm2", "share_of_atoms": 0.233, "formation_energy_eV_per_atom": -0.712, "structure_is_by_analogy": true}, {"formula": "Ag", "share_of_atoms": 0.1}], "energy_above_that_mixture_meV_per_atom": 98}, "structure": {"cell": {"a": 4.471, "c": 10.115}, "sites": [["Sr", "2g", 0, 0.5, 0.2516], ["Pt", "1a", 0, 0, 0], ["Pt", "1b", 0.5, 0.5, 0], ["Pt", "2g", 0, 0.5, 0.6375], ["Ag", "1c", 0.5, 0.5, 0.5], ["As", "1d", 0, 0, 0.5], ["As", "2g", 0, 0.5, 0.8764]], "relaxed_in": "r²SCAN", "before_relaxation": {"source": "a calculated one from the Alexandria database", "space_group": "P-4m2", "cell": {"a": 4.507, "c": 10.223}, "sites": [["Sr", "2g", 0, 0.5, 0.2512], ["Pt", "1a", 0, 0, 0], ["Pt", "1b", 0.5, 0.5, 0], ["Pt", "2g", 0, 0.5, 0.6388], ["Ag", "1c", 0.5, 0.5, 0.5], ["As", "1d", 0, 0, 0.5], ["As", "2g", 0, 0.5, 0.8769]]}}, "notes_on_the_results": {"notes": ["Through its 6 As, Sr shares faces with 2 Sr, edges with 2 Sr, 9 Pt and 2 Ag, and corners with 8 Sr (Sr–As–Sr 124 to 135°), 10 Pt and 4 Ag. Through their 4 As, Pt1 and Pt2 each share edges with 4 Sr and 4 Pt, and corners with 8 Sr and 8 Pt (Pt–As–Pt 119 to 122°). Through its 3 As, Pt3 shares edges with 5 Sr and 2 Ag, and corners with 2 Sr, 10 Pt (Pt–As–Pt 106 to 119°) and 4 Ag. Through its 4 As, Ag shares edges with 4 Sr, 4 Pt and 4 Ag, and corners with 8 Sr, 8 Pt and 4 Ag (Ag–As–Ag 180°).", "No lower state came from starting with parallel or opposed spins."]}, "run_times": {"relaxation_and_ground_state": ["The learned potential PET-MAD, first guess at the structure, which DFT may not use (10 atoms): 19 s on 4 vCPUs (Intel Xeon).", "Our DFT code, r²SCAN single point, 9 runs (10 atoms): from 20 s (196 k-points, light settings) to 35 s (432 k-points) on 4 vCPUs (Intel Xeon), summing to 4.1 min.", "Our DFT code, r²SCAN single point, 3 runs (20 atoms, spin-polarised, light settings): from 12 s (98 k-points) to 55 s (128 k-points) on 16 vCPUs, summing to 83 s.", "Our DFT code, r²SCAN relaxation (10 atoms, 196 k-points, 6 steps): 11 s on 16 vCPUs (AMD EPYC).", "Our DFT code, r²SCAN single point with band energies (10 atoms, 256 k-points, bands at 115 k-points): 27 s on 16 vCPUs (Intel Xeon).", "Our DFT code, r²SCAN single point with density of states (10 atoms, 147 k-points, 1,176-point k-mesh for the density of states): 9 s on 16 vCPUs (AMD EPYC).", "Our DFT code, r²SCAN+SOC single point with density of states (10 atoms, 147 k-points, 1,176-point k-mesh for the density of states): 82 s on 16 vCPUs (Intel Xeon).", "Together these used 74 vCPU-minutes."]}}